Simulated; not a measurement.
{"formula": "MgInGaSe4", "space_group": "I-4", "property": "large polarons", "method": {"name": "r²SCAN+rVV10, by Fröhlich's model and Feynman's solution of it, from the band masses, the Born charges and the vibrations at Γ, with the response to a field in r²SCAN", "program": "dft", "known_error": "In our tests on six simple semiconductors and halides, the electrons' coupling lay within 20% of the value that follows from measurements in five (listed by Devreese, arXiv:cond-mat/0004497) and was half of it in CuCl (whose measured phonon we took from memory), and holes, edges of d or f bands and compounds of Pb, Bi or Po weren't tested."}, "notes": ["Spin–orbit coupling is left out. Where an edge is made of the levels of In or Se, other than s levels, it can change that carrier's mass severalfold, and the other values change with the mass.", "Masses are in electron masses, at the polar phonons' energy from each band edge, and α is the Fröhlich coupling. The model leaves out short-range forces, which can trap a carrier whatever its α.", "The remaining notes are on the crystal's structure and ground state.", "The gap in r²SCAN+rVV10 is typically 20 to 30% too narrow, by our tests."], "structure": {"cell": {"a": 5.708, "c": 11.333}, "sites": [["Mg", "2a", 0, 0, 0], ["In", "2c", 0, 0.5, 0.25], ["Ga", "2b", 0, 0, 0.5], ["Se", "8g", 0.2142, 0.2604, 0.629]], "relaxed_in": "r²SCAN+rVV10", "starting_structure": "a calculated one, made by putting other elements into a structure from the Materials Project or the Crystallography Open Database and relaxing it with the learned potential PET-OMat"}, "values": {"electron_frohlich_coupling": 0.496, "electron_polaron_binding_meV": 15, "electron_polaron_mass_m_e": 0.21, "hole_frohlich_coupling": 1.18, "hole_polaron_binding_meV": 36, "hole_polaron_mass_m_e": 1.1, "mean_longitudinal_polar_phonon_meV": 30}, "ground_state": {"method": "r²SCAN+rVV10", "program": "dft", "energy_above_hull_meV_per_atom": 6, "magnetic_order": "none"}, "notes_on_the_results": {"notes": ["ε∞ is 6.07 and ε₀ is 8.96, and 1/ε∞ − 1/ε₀, as a mean over directions, is 0.0531. The longitudinal polar modes that screen most lie between 13 and 38 meV.", "Electrons, at Γ: the conductivity mass is 0.19, and α uses ⟨√m⟩² = 0.19. Summed over the polar modes, α is 0.50, and with a mean phonon of 30 meV the length √(ħ/2mω) is 26.1 Å. The polaron is bound by 15.0 meV, and its mass is 0.21.", "Holes, at Γ: the conductivity mass is 0.89, and α uses ⟨√m⟩² = 1.1, over 3 bands. Summed over the polar modes, α is 1.18, and with a mean phonon of 30 meV the length √(ħ/2mω) is 11.0 Å. The polaron is bound by 36.0 meV, and its mass is 1.1. With the band's anisotropy, the coupling adds to the polaron's mass, to first order, as α = 1.33 would in a round band. By direction and band, the masses run from about 0.18 to 9.2 or more, so one mass stands for them only roughly. The band is no ellipsoid, and by a rough estimate its warping could change the polaron's mass by a tenth to a fifth.", "Each band within 0.12 eV of an edge is calculated out to 0.4 Å⁻¹ from it, and interpolated smoothly between the calculated directions. The conductivity mass is from the carriers' mean squared speed in those bands, by Boltzmann's weights. Their kT is set to two fifths of the phonons' energy, so that a parabolic band's current would be carried at that energy.", "For the coupling and the range of masses, a band is taken as a parabola in each direction, which understates α and the polaron's mass where it flattens further out. Where it doesn't reach the phonons' energy, the parabola is fitted where it comes nearest to that, and is rough. In the coupling, a split-off band counts by its Boltzmann factor at 300 K, or is left out if it's over 0.04 eV away and flat in some direction. A polaron's mass is the conductivity mass times the factor that Feynman's whole solution gives for the ellipsoid that best fits its band."]}, "run_times": {"this_property": ["r²SCAN+rVV10 finite-difference Γ-point phonons with their ground state (7 atoms, 75 k-points): 31 s on 16 vCPUs (AMD EPYC).", "r²SCAN DFPT permittivity and Born charges with their ground state (7 atoms, 75 k-points, 7×7×7 k-mesh for the density and further k-points of its own for the field's response): 30 s on 16 vCPUs (AMD EPYC).", "r²SCAN+rVV10 single point with band energies (7 atoms, 4×4×4 k-mesh, bands at 49 k-points): 27 s on 4 vCPUs (Intel Xeon).", "r²SCAN+rVV10 single point with band energies (7 atoms, 4×4×4 k-mesh, bands at 169 k-points): 23 s on 4 vCPUs (Intel Xeon).", "Together these used 20 vCPU-minutes."]}}